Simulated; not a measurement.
{"formula": "CaBi2PdO6", "space_group": "R3", "property": "surface energy and band edges", "of": {"face": "(0 1 -1 2)", "terminations": ["2 O, with Ca at 0.13 Å beneath it as cut", "O, with O at 0.26 Å and 2 Bi at 0.43 Å beneath it as cut"]}, "method": {"name": "r²SCAN on a slab, with HSE06 for the band edges that are marked so", "program": "dft", "known_error": "In our tests on ten faces, ionisation energies were on average 0.4 eV off in HSE06 and 0.8 in r²SCAN, and up to 1.1 and 1.7 too low (MgO), and seven faces' affinities 0.3 and 0.4 eV off on average, and up to 0.9 and 1.2; the surface energy is untested."}, "notes": ["The band edges are the crystal's own, and leave out the face's states in the gap, which either side may hold.", "The cut breaks 5.9 Bi–O (2.47 to 2.49 Å), 2.9 Ca–O (2.22 Å) and 2.9 Pd–O (2.06 Å) bonds per nm², for the two new faces together.", "The slab's two sides differ, so its energy and stress are their means, and any pair of numbers is in the order of the terminations.", "The slab is bare and stoichiometric. A learned potential (PET-OMat) chose its cut and starting positions, from which r²SCAN relaxed it, with its middle held. A reconstruction may have been missed.", "The remaining notes are on the crystal's structure and ground state.", "In our tests on compounds of Rh, Ir, Pd, Pt or Au with oxygen or a halogen, the gap in r²SCAN was typically 30 to 50% narrower than HSE06's, which may itself be too wide."], "structure": {"cell": {"a": 5.8, "c": 14.47}, "sites": [["Ca", "3a", 0, 0, 0], ["Bi", "3a", 0, 0, 0.2189], ["Bi", "3a", 0, 0, 0.7254], ["Pd", "3a", 0, 0, 0.5151], ["O", "9b", 0.0062, 0.4121, 0.7779], ["O", "9b", 0.0457, 0.7636, 0.602]], "relaxed_in": "r²SCAN", "starting_structure": "a calculated one from the Alexandria database", "slab": {"atoms": 50, "thickness_A": 20.6, "surface_cell": {"a": 5.8, "b": 5.87, "gamma": 90.0}}}, "values": {"mean_surface_energy_J_per_m2": 0.58, "ionisation_energy_eV": [4.08, 4.86], "electron_affinity_eV": [2.71, 3.49], "ionisation_energy_hse06_eV": [4.64, 5.41], "electron_affinity_hse06_eV": [2.31, 3.07], "empty_surface_states_below_conduction_bottom_eV": 0.98, "mean_tensile_surface_stress_averaged_over_directions_N_per_m": 0.9, "outer_atoms_move_out_from_slab_middle_A": [{"O": {"least": -0.21, "greatest": -0.09}}, {"O": -0.19}]}, "ground_state": {"method": "r²SCAN", "program": "dft", "energy_above_hull_meV_per_atom": 58, "magnetic_order": "none"}, "notes_on_the_results": {"notes": ["The values leave out spin–orbit coupling, which takes the crystal's gap from 1.37 to 1.31 eV, and can move both band edges."]}, "run_times": {"this_property": ["The learned potential PET-OMat, first guess at the structure, which DFT may not use (10 atoms): 9 s on 4 vCPUs (AMD EPYC).", "The learned potential PET-OMat, screening and relaxations of candidate slabs, 4 runs (at most 128 atoms): from 68 s (1 face) to 6.5 min (14 faces) on 16 vCPUs, summing to 12 min.", "r²SCAN single point, 22 runs: from 12 s (20 atoms, 72 k-points) to 13 min (100 atoms, 60 k-points, cell with vacuum) on 16 vCPUs, summing to 59 min.", "r²SCAN single point, 8 runs: from 11 s (10 atoms, 108 k-points) to 38 s (10 atoms, 225 k-points) on 4 vCPUs (AMD EPYC), summing to 2.9 min.", "r²SCAN relaxation in a fixed cell, 7 runs (cell with vacuum): from 20 s (30 atoms, 9 k-points, 7 steps) to 8.9 min (100 atoms, 28 k-points, 8 steps) on 16 vCPUs, summing to 16 min.", "r²SCAN single point with band energies, 3 runs (cell with vacuum): from 91 s (50 atoms, 25 k-points, bands at 38 k-points) to 11 min (100 atoms, 60 k-points, bands at 22 k-points) on 16 vCPUs, summing to 14 min.", "r²SCAN single point with band energies, 2 runs (10 atoms, bands at 1 k-point): 8 s (4×4×4 k-mesh) and 9 s (5×5×5 k-mesh) on 4 vCPUs (AMD EPYC).", "HSE06 single point with band energies (10 atoms, 5×5×5 k-mesh, bands at 3 k-points): 27 s on 16 vCPUs (AMD EPYC).", "HSE06 single point, 2 runs (cell with vacuum): 41 s (30 atoms, 9 k-points) and 69 s (40 atoms, 6 k-points) on 16 vCPUs (AMD EPYC).", "Together these used 28 vCPU-hours.", "These runs were for 6 cuts of its faces together."]}}